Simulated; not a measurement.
{"formula": "YHg2", "space_group": "P6/mmm", "property": "surface energy and work function", "of": {"face": "(0 0 0 1)", "terminations": ["Y, with 2 Hg at 1.74 Å beneath it as cut", "2 Hg, with Y at 1.74 Å beneath it as cut"]}, "method": {"name": "r²SCAN on a slab", "program": "dft", "known_error": "In our r²SCAN tests on four faces of Fe and Ni, work functions were 0.25 to 1.0 eV too low, and Fe's mean surface energy matched measurement; other magnets' are untested."}, "notes": ["The slab was started in the crystal's magnetic order, and no other was tried at the face.", "The surface stress is rough: in our test on one face of a metal, it went from 0.8 to 1.9 N/m with the mesh and the thickness.", "The cut breaks 29.3 Y–Hg (3.31 Å), 9.8 Hg–Hg (3.49 Å) and 4.9 Y–Y (3.49 Å) bonds per nm², for the two new faces together.", "The slab's two sides differ, so its energy and stress are their means, and any pair of numbers is in the order of the terminations.", "The slab is bare and stoichiometric. A learned potential (PET-OMat) chose its cut and starting positions, from which r²SCAN relaxed it, with its middle held. A reconstruction may have been missed, and no other thickness was tried.", "The values leave out spin–orbit coupling."], "caution": "The crystal's structure or ground state is in some doubt; see the notes after the results.", "structure": {"cell": {"a": 4.867, "c": 3.487}, "sites": [["Y", "1a", 0, 0, 0], ["Hg", "2d", "1/3", "2/3", 0.5]], "relaxed_in": "r²SCAN", "starting_structure": "a measured one from the Crystallography Open Database", "slab": {"atoms": 12, "thickness_A": 13.9, "surface_cell": {"a": 4.87, "b": 4.87, "gamma": 120.0}}}, "values": {"mean_surface_energy_J_per_m2": 1.01, "work_function_eV": [2.71, 4.28], "mean_tensile_surface_stress_averaged_over_directions_N_per_m": -0.1, "outer_atoms_move_out_from_slab_middle_A": [{"Y": -0.24}, {"Hg": -0.14}]}, "ground_state": {"method": "r²SCAN", "program": "dft", "energy_above_hull_meV_per_atom": 8, "magnetic_order": "ferromagnetic"}, "notes_on_the_results": {"notes": ["Another cut of this face gives 1.03 J/m².", "The remaining notes are on the crystal's structure and ground state.", "Learned potentials relaxed some other structures of this formula and put them higher, and DFT didn't calculate them, so one may still be lower.", "DFT often gives a metal weak moments that the real one lacks, so this one's may not be real."]}, "run_times": {"this_property": ["The learned potential PET-OMat, first guess at the structure, which DFT may not use (3 atoms): 8 s on 4 vCPUs (AMD EPYC).", "The learned potential PET-OMat, screening and relaxations of candidate slabs, 3 runs (at most 96 atoms): from 32 s (1 face) to 2.5 min (12 faces) on 16 vCPUs (AMD EPYC), summing to 3.7 min.", "r²SCAN relaxation in a fixed cell, 4 runs (spin-polarised, cell with vacuum): from 35 s (12 atoms, 64 k-points, 4 steps) to 1.7 min (12 atoms, 88 k-points, 10 steps) on 16 vCPUs (AMD EPYC), summing to 4.7 min.", "r²SCAN single point, 5 runs (spin-polarised): from 25 s (6 atoms, 1,596 k-points) to 1.8 min (24 atoms, 84 k-points, cell with vacuum) on 16 vCPUs (AMD EPYC), summing to 4.5 min.", "r²SCAN single point, 3 runs (3 atoms, spin-polarised): from 18 s (2,736 k-points) to 69 s (3,600 k-points) on 4 vCPUs (AMD EPYC), summing to 2.6 min.", "Together these used 3.6 vCPU-hours.", "These runs were for 4 cuts of its faces together."]}}